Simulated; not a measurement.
{"formula": "GdVO4", "space_group": "I4_1/amd", "property": "pair of antisites", "of": {"defect": "Gd and V on each other's sites", "ends_as": "another defect, in which an exchanged atom lies far from the site that it was given", "charge": 0}, "method": {"name": "r²SCAN supercell, relaxed in a fixed cell", "program": "dft", "known_error": "It wasn't checked against measurement; in seven tests a larger cell changed it by up to 0.34 eV, and may change it by more where the two atoms aren't neighbours or leave their sites."}, "notes": ["Two nearby atoms of unlike elements, from among Gd and V, were exchanged in an antiferromagnetic supercell of 72 atoms that repeats every 10.2 Å, and all atoms were relaxed in the fixed cell.", "Only the neutral defect was calculated, though in a crystal with a gap a charged one may cost less.", "The remaining notes are on the crystal's structure and ground state.", "In a wide-gap oxide of Ti, V, Nb, Ta, Mo or W, the gap in r²SCAN is typically 0 to 15% below the measured edge of absorption, by our tests.", "r²SCAN can choose the wrong magnetic order, or give one to a crystal that really has none."], "caution": "Some of these results are doubtful; see the notes after them.", "structure": {"origin_choice": 2, "cell": {"a": 7.215, "c": 6.34}, "sites": [["Gd", "4a", 0, 0.75, 0.125], ["V", "4b", 0, 0.25, 0.375], ["O", "16h", 0, 0.0677, 0.2032]], "relaxed_in": "r²SCAN", "starting_structure": "a measured one from the Crystallography Open Database"}, "values": {"energy_to_exchange_two_nearby_atoms_eV": 6.52}, "ground_state": {"method": "r²SCAN", "program": "dft", "energy_above_hull_meV_per_atom": 0, "magnetic_order": "antiferromagnetic"}, "notes_on_the_results": {"notes": ["The pair is Gd–V (3.17 Å), whose exchange takes 6.52 eV.", "The exchanged V ends 1.0 Å from the site that it was given, so the energy is that of what the swap turns into, and not of a plain pair of antisites. The distances that shorten by 0.4 Å or more, to under 3.6 Å, are 1 O–V from 2.46 to 1.61 Å, 1 O–V from 2.46 to 1.75 Å, 2 O–V from 2.34 to 1.85 Å, 1 Gd–V from 3.94 to 3.41 Å, 2 Gd–V from 3.94 to 3.53 Å, 2 V–V from 3.94 to 3.47 Å and 12 more, which may include new bonds. Besides, 1 V and 2 O move by 0.6 to 1.6 Å.", "The exchanged atoms' moments: Gd +6.7 μB, against +6.9 on its own site. Each is counted in a sphere whose size follows the atom's shortest bond, so part of a change can come from that. The crystal's gap in r²SCAN is 3.38 eV, and the swap leaves 2.0 electrons in it, about 0.4 eV above the valence band, and 2.0 empty states in it, about 2.6 eV above the valence band. Further filled levels lie up to about 0.3 eV above the valence band.", "A learned potential (PET-OMat) gave DFT its first guess. It also pushed the atoms around this pair to look for other minima, and the lowest that it reached in that way led DFT to the form that counts. Also relaxed: the same pair from its first guess, 0.04 eV higher."]}, "run_times": {"this_property": ["The learned potential PET-OMat, relaxations of a supercell with an antisite pair (72 atoms, 1 defect position): 2.5 min on 16 vCPUs (AMD EPYC).", "r²SCAN relaxation in a fixed cell, 3 runs (72 atoms, 9 k-points, spin-polarised): from 7.1 min (5 steps) to 30 min (18 steps) on 16 vCPUs (AMD EPYC), summing to 62 min.", "r²SCAN single point, 8 runs (72 atoms, spin-polarised): from 1.9 min (9 k-points) to 4.8 min (16 k-points) on 16 vCPUs (AMD EPYC), summing to 25 min.", "r²SCAN single point, 2 runs (12 atoms, spin-polarised): 30 s (96 k-points) and 31 s (54 k-points) on 4 vCPUs (AMD EPYC).", "Together these used 24 vCPU-hours.", "Its runs, timed or not, include those on the perfect crystal."]}}